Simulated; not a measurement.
{"formula": "Ba2ZnSn7", "space_group": "P-4m2", "property": "plasma frequency and Fermi velocity", "method": {"name": "r²SCAN", "program": "The DFT code and BoltzTraP2 26.3.1", "known_error": "In our tests on 28 metals, its plasma frequencies missed the measured ones by 13% in the median and were mostly too high, most of all in the magnets Fe and FeSn, at 1.7 and 2.6 times the measured."}, "notes": ["BoltzTraP2 interpolated the bands from 450 irreducible k-points. The sums over the Fermi surface are at 300 K, without spin–orbit coupling. The plasma frequency is Drude's, unscreened. All electrons are taken to have one mean free path λ, which isn't calculated. Correlations that make electrons heavier are left out.", "The remaining notes are on the crystal's structure and ground state.", "r²SCAN puts grey tin, the reference for Sn, about 0.1 eV per atom too far below white tin, the metal (against the real difference in Mehl et al., arXiv:2010.07168). So a metal's formation energy can be about 0.1 eV too high for each Sn atom, as our fit to measured intermetallics also finds, with a wide scatter. That changes its energy above the hull only where elemental Sn is a competing phase."], "caution": "The crystal's structure or ground state is in some doubt; see the notes after the results.", "values": {"plasma_frequency_eV": 4.61, "rms_fermi_velocity_1e5_m_per_s": 8.08, "resistivity_times_mean_free_path_1e-16_ohm_m2": 20.5, "lowest_plasma_frequency_eV": 1.19, "highest_plasma_frequency_eV": 5.58, "resistivity_times_mean_free_path_along_best_axis_1e-16_ohm_m2": 14.3, "resistivity_times_mean_free_path_along_worst_axis_1e-16_ohm_m2": 150}, "structure": {"cell": {"a": 5.468, "c": 10.48}, "sites": [["Ba", "2g", 0, 0.5, 0.2434], ["Zn", "1a", 0, 0, 0], ["Sn", "1b", 0.5, 0.5, 0], ["Sn", "1c", 0.5, 0.5, 0.5], ["Sn", "1d", 0, 0, 0.5], ["Sn", "2g", 0, 0.5, 0.6136], ["Sn", "2g", 0, 0.5, 0.8904]], "relaxed_in": "r²SCAN", "starting_structure": "a calculated one from the Alexandria database"}, "ground_state": {"method": "r²SCAN", "program": "dft", "energy_above_hull_meV_per_atom": 112, "magnetic_order": "none"}, "notes_on_the_results": {"notes": ["The plasma frequency is 5.58 eV in the ab plane and 1.19 along c, with a root mean square of 4.61. On their own k-mesh, these sums have 0.39 states per eV and atom at the Fermi level.", "The resistivity times λ is 14.3 × 10⁻¹⁶ Ω m² in the ab plane and 150 along c, with a harmonic mean of 20.5.", "The remaining notes are on the crystal's structure and ground state.", "The crystal's relaxation moved far from the starting structure."]}, "run_times": {"this_property": ["r²SCAN single point with band energies (10 atoms, 150 k-points, bands at 32 k-points): 19 s on 4 vCPUs (AMD EPYC).", "r²SCAN single point with band energies, 6 runs (10 atoms, 150 k-points): from 10 s (bands at 75 k-points) to 54 s (bands at 320 k-points) on 16 vCPUs, summing to 3.4 min.", "BoltzTraP2, band interpolation and Boltzmann transport, 4 runs (10 atoms, 7 bands): from 6 s (32 irreducible k-points) to 8 s (450 irreducible k-points) on 4 vCPUs (AMD EPYC), summing to 26 s.", "Together these used 57 vCPU-minutes."]}}